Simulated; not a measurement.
{"formula": "Y2MgRh3", "space_group": "P-3m1", "property": "plasma frequency and Fermi velocity", "method": {"name": "r²SCAN", "program": "The DFT code and BoltzTraP2 26.3.1", "known_error": "In our tests on 28 metals, its plasma frequencies missed the measured ones by 13% in the median and were mostly too high, most of all in the magnets Fe and FeSn, at 1.7 and 2.6 times the measured."}, "notes": ["BoltzTraP2 interpolated the bands from 846 irreducible k-points. The sums over the Fermi surface are at 300 K, without spin–orbit coupling. The plasma frequency is Drude's, unscreened. All electrons are taken to have one mean free path λ, which isn't calculated. Correlations that make electrons heavier are left out."], "structure": {"cell": {"a": 4.692, "c": 11.495}, "sites": [["Y", "1a", 0, 0, 0], ["Y", "1b", 0, 0, 0.5], ["Y", "2d", "1/3", "2/3", 0.1812], ["Mg", "2d", "1/3", "2/3", 0.6624], ["Rh", "2c", 0, 0, 0.2544], ["Rh", "2d", "1/3", "2/3", 0.4211], ["Rh", "2d", "1/3", "2/3", 0.9129]], "relaxed_in": "r²SCAN", "starting_structure": "a calculated one from the Alexandria database"}, "values": {"plasma_frequency_eV": 4.36, "rms_fermi_velocity_1e5_m_per_s": 6.76, "resistivity_times_mean_free_path_1e-16_ohm_m2": 18.0, "lowest_plasma_frequency_eV": 4.1, "highest_plasma_frequency_eV": 4.48, "resistivity_times_mean_free_path_along_best_axis_1e-16_ohm_m2": 17.1, "resistivity_times_mean_free_path_along_worst_axis_1e-16_ohm_m2": 20.3}, "ground_state": {"method": "r²SCAN", "program": "dft", "energy_above_hull_meV_per_atom": 0, "magnetic_order": "none"}, "notes_on_the_results": {"notes": ["The plasma frequency is 4.48 eV in the ab plane and 4.10 along c, with a root mean square of 4.36. On their own k-mesh, these sums have 0.29 states per eV and atom at the Fermi level.", "The resistivity times λ is 17.1 × 10⁻¹⁶ Ω m² in the ab plane and 20.3 along c, with a harmonic mean of 18.0."]}, "run_times": {"this_property": ["r²SCAN single point with band energies (12 atoms, 243 k-points, bands at 50 k-points): 19 s on 4 vCPUs (AMD EPYC).", "r²SCAN single point with band energies, 6 runs (12 atoms, 243 k-points): from 10 s (bands at 119 k-points) to 31 s (bands at 846 k-points) on 16 vCPUs (AMD EPYC), summing to 2.0 min.", "BoltzTraP2, band interpolation and Boltzmann transport, 4 runs (12 atoms, 5 bands): from 6 s (50 irreducible k-points) to 10 s (846 irreducible k-points) on 4 vCPUs (AMD EPYC), summing to 29 s.", "Together these used 35 vCPU-minutes."]}}